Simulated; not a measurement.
{"formula": "LaPtAl2Ge", "space_group": "I4mm", "property": "Bader charges", "method": {"name": "r²SCAN, with Bader's analysis of the density", "program": "our DFT code", "known_error": "In our tests on over 100 crystals, our DFT code's and VASP's mean charges of an element differed by 0.01 e in the median, and by about 0.3 e at most, in perchlorates, where our DFT code's match a calculation with all the electrons."}, "notes": ["A Bader charge is not an oxidation state: in a salt it's usually smaller, and in an alloy it also counts how the atoms share the space.", "Our own script averages the atoms' charges, and gives any maximum of the density on a bond between two like atoms of a non-metal or metalloid to those atoms.", "Electrons between the atoms, as in an electride, count as an atom's unless the density has a maximum there.", "The values leave out spin–orbit coupling."], "structure": {"cell": {"a": 4.304, "c": 10.809}, "sites": [["La", "2a", 0, 0, 0], ["Pt", "2a", 0, 0, 0.3476], ["Al", "4b", 0, 0.5, 0.2389], ["Ge", "2a", 0, 0, 0.579]], "relaxed_in": "r²SCAN", "starting_structure": "a calculated one from the Open Quantum Materials Database"}, "values": {"mean_charges_e": {"La": 1.52, "Pt": -3.28, "Al": 1.65, "Ge": -1.54}, "mean_basin_volumes_Å3": {"La": 21.9, "Pt": 34.5, "Al": 8.8, "Ge": 26.1}}, "ground_state": {"method": "r²SCAN", "program": "our DFT code", "energy_above_hull_meV_per_atom": 0, "magnetic_order": "none"}, "run_times": {"this_property": ["Our DFT code, r²SCAN single point with Bader charges (5 atoms, 864 k-points): 16 s on 4 vCPUs (AMD EPYC)."]}}